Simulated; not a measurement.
{"formula": "CuFe2InSe4", "space_group": "I-42m", "property": "magnetic ground state among collinear orders", "method": {"name": "r²SCAN", "program": "dft", "known_error": "On insulators without a U in our tests, it told rightly whether a magnet has a net moment or is an antiferromagnet in 124 of 135, missed measured ordered moments by 0.4 μB on average, and gave an order to 9 of 22 that really have none. Its competing phases and elements may have used one too. Put on one zero, their energies agreed within 0.13 meV per atom in nine of ten, but about one magnetic run in fifty ended in another state."}, "notes": ["The moments are spins alone, and a site's is that within a sphere whose radius is about 0.4 of its atom's shortest bond.", "r²SCAN's large moments can open a gap in a chalcogenide or pnictide of Fe, Co or Ni that is really a metal, as FeSe is, though a real gap may also be over twice as wide."], "caution": "Some of these results are doubtful; see the notes after them.", "values": {"magnetic_order": "antiferromagnetic", "kind_of_order_is_decided_in_this_method": true, "net_moment_μB_per_formula_unit": 0.0, "site_moments_μB": {"Fe": [3.27, -3.27]}, "list_of_orders": [{"order": "the ground state's order (spins opposed in all of the Fe–Fe pairs at 4.05 Å and all at 5.81 Å)", "energy_meV_per_magnetic_atom": -143}, {"order": "spins opposed in all of the Fe–Fe pairs at 4.05 Å and none at 5.81 Å", "energy_meV_per_magnetic_atom": -138}, {"order": "spins opposed in half of the Fe–Fe pairs at 4.05 Å and none at 5.81 Å", "energy_meV_per_magnetic_atom": -68}, {"order": "spins opposed in half of the Fe–Fe pairs at 4.05 Å and half at 5.81 Å", "energy_meV_per_magnetic_atom": -67}, {"order": "parallel spins", "energy_meV_per_magnetic_atom": 0}]}, "structure": {"cell": {"a": 5.681, "c": 11.637}, "sites": [["Cu", "2a", 0, 0, 0], ["Fe", "4d", 0, 0.5, 0.25], ["In", "2b", 0, 0, 0.5], ["Se", "8i", 0.2344, 0.2344, 0.1293]], "relaxed_in": "r²SCAN", "starting_structure": "a calculated one from the Materials Project"}, "ground_state": {"method": "r²SCAN", "program": "dft", "energy_above_hull_meV_per_atom": 55}, "notes_on_the_results": {"notes": ["By their coarse meshes of k-points, the list's energies can be several meV off.", "Spins are opposed in all of the Fe–Fe pairs at 4.02 Å and in none at 5.68 Å. The spins form alternating (101) layers, 2.6 Å apart.", "This is the lowest state found from eight collinear starts. The list's distances and energies, per Fe, are from rougher runs with fewer k-points, on the structure relaxed from parallel spins. With the two compared states relaxed and with the full k-points, this state lies 152 meV per Fe below parallel spins. The list leaves out further states, from −54 up."]}}